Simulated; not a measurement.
{"formula": "RbGeI3", "space_group": "Pm-3m", "property": "effective masses", "method": {"name": "r²SCAN+rVV10 without spin–orbit coupling or phonons, as the bare bands' conductivity masses, averaged over each edge's carriers at 300 K", "program": "The DFT code and BoltzTraP2 26.3.1", "known_error": "In our tests against HSE06 with spin–orbit coupling, r²SCAN's mean masses were 8% off for the electrons of 12 semiconductors and 13% off for the holes of nine, which were mostly too light."}, "notes": ["The distance to the next band is the least at one k-point, among the states within 0.1 eV of the edge.", "A density-of-states mass gives the effective density of states at 300 K, and can lie under the conductivity mass where a band isn't parabolic.", "Spin–orbit coupling on its heavy atoms can change the masses markedly.", "The remaining notes are on the crystal's structure and ground state.", "A real form can lie above another if it is made at high pressure or temperature. DFT can also misrank two forms, as r²SCAN puts rutile above anatase, and hcp Co above bcc.", "The ground state's two gaps alone don't show whether spin–orbit coupling has inverted the bands.", "With spin–orbit coupling a gap in r²SCAN+rVV10 is usually too narrow, unless the bands are inverted, so it needn't be nearer the real one than the gap without."], "caution": "The crystal's structure or ground state is in some doubt; see the notes after the results.", "structure": {"cell": {"a": 5.848}, "sites": [["Rb", "1a", 0, 0, 0], ["Ge", "1b", 0.5, 0.5, 0.5], ["I", "3c", 0, 0.5, 0.5]], "relaxed_in": "r²SCAN+rVV10", "starting_structure": "a calculated one from the Materials Project"}, "values": {"electron_mass_mₑ": 0.17, "electron_density_of_states_mass_mₑ": 0.64, "effective_density_of_conduction_states_at_300_K_per_cm3": 1.3e+19, "conduction_bottom_at": "R", "distance_to_the_next_conduction_band_eV": 0.0, "hole_mass_mₑ": 0.045, "hole_density_of_states_mass_mₑ": 0.039, "effective_density_of_valence_states_at_300_K_per_cm3": 1.9e+17, "valence_top_at": "R", "distance_to_the_next_valence_band_eV": 1.32}, "ground_state": {"method": "r²SCAN+rVV10", "program": "dft", "energy_above_hull_meV_per_atom": 41, "magnetic_order": "none"}, "notes_on_the_results": {"notes": ["Three bands meet at the conduction bottom, to within 5 meV.", "The remaining notes are on the crystal's structure and ground state.", "The crystal lies 41 meV per atom above another structure of this formula, one from the Materials Project in space group P2_12_12_1.", "In r²SCAN+rVV10, a gap as narrow as this crystal's is often half the real one, or less."]}, "run_times": {"this_property": ["r²SCAN+rVV10 single point with band energies, 3 runs (5 atoms, 108 k-points): from 6 s (bands at 1 k-point) to 12 s (bands at 63 k-points) on 4 vCPUs (AMD EPYC), summing to 26 s.", "r²SCAN+rVV10 single point with band energies, 4 runs (5 atoms, 108 k-points): from 6 s (bands at 163 k-points) to 11 s (bands at 320 k-points) on 16 vCPUs (AMD EPYC), summing to 32 s.", "BoltzTraP2, band interpolation and Boltzmann transport (5 atoms, 4 bands, 472 irreducible k-points): 12 s on 4 vCPUs (AMD EPYC).", "Together these used 11 vCPU-minutes."]}}